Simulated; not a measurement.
{"formula": "Mg30CrVO32", "space_group": "P4/mmm", "property": "effective masses", "method": {"name": "r²SCAN+U without spin–orbit coupling or phonons, as the bare bands' conductivity masses, averaged over each edge's carriers at 300 K", "program": "The DFT code and BoltzTraP2 26.3.1"}, "notes": ["A carrier's mass is the harmonic mean over directions.", "The distance to the next band is the least at one k-point, among the states within 0.1 eV of the edge.", "A density-of-states mass is that of one band with both spins which would hold as many carriers.", "The moments are held in their order, which a real crystal may have lost at 300 K. Another order, even of nearly the same energy, can halve or double a heavy mass.", "Values are capped at 50 mₑ. A heavier mass is only rough, and the interpolation's noise can make it far too light.", "The calculated cell is nearly 32 copies of a smaller one. That folds the bands, so the next band can be the same one, brought from another wavevector.", "These masses can depend strongly on the U, and with the same U two codes differed by a quarter in one of our tests. Real carriers in such a crystal may hop as small polarons, which are left out.", "The remaining notes are on the crystal's structure and ground state.", "In our tests on oxides, the gap in r²SCAN with a U missed measured ones by 0.5 eV on average, and was about as often too wide as too narrow.", "r²SCAN+U can choose the wrong magnetic order, or give one to a crystal that really has none."], "caution": "Some of these results are doubtful; see the notes after them.", "values": {"electron_mass_mₑ": 23, "electron_masses_by_direction_mₑ": {"in the ab plane": 16, "along c": "over 50"}, "electron_density_of_states_mass_mₑ": 7.5, "effective_density_of_conduction_states_at_300_K_per_cm3": 5.1e+20, "distance_to_the_next_conduction_band_of_its_spin_eV": 0.21, "distance_to_the_conduction_bottom_of_the_other_spin_eV": 0.21, "hole_mass_mₑ": 35, "hole_masses_by_direction_mₑ": {"in the ab plane": "over 50", "along c": 13}, "hole_density_of_states_mass_mₑ": 8.2, "effective_density_of_valence_states_at_300_K_per_cm3": 5.9e+20, "distance_to_the_next_valence_band_of_its_spin_eV": 1.74, "distance_to_the_valence_top_of_the_other_spin_eV": 0.92}, "structure": {"cell": {"a": 8.408, "c": 8.485}, "sites": [["Mg", "1a", 0, 0, 0], ["Mg", "1c", 0.5, 0.5, 0], ["Mg", "2e", 0, 0.5, 0.5], ["Mg", "2f", 0, 0.5, 0], ["Mg", "4j", 0.2501, 0.2501, 0], ["Mg", "4k", 0.25, 0.25, 0.5], ["Mg", "8s", 0.2492, 0, 0.2479], ["Mg", "8t", 0.2493, 0.5, 0.2494], ["Cr", "1b", 0, 0, 0.5], ["V", "1d", 0.5, 0.5, 0.5], ["O", "2g", 0, 0, 0.2344], ["O", "2h", 0.5, 0.5, 0.246], ["O", "4i", 0, 0.5, 0.2504], ["O", "4l", 0.2528, 0, 0], ["O", "4m", 0.2496, 0, 0.5], ["O", "4n", 0.2501, 0.5, 0], ["O", "4o", 0.2452, 0.5, 0.5], ["O", "8r", 0.2501, 0.2501, 0.2506]], "relaxed_in": "r²SCAN+U (U = 1 eV on Cr and 1 eV on V)", "starting_structure": "a calculated one from the Materials Project"}, "ground_state": {"method": "r²SCAN+U", "program": "dft", "energy_above_hull_meV_per_atom": 22, "magnetic_order": "ferrimagnetic", "kind_of_order_is_decided_in_this_method": false}, "notes_on_the_results": {"notes": ["Electrons: 15.5 mₑ in the ab plane and 1600 along c, with a harmonic mean of 23.2. Their density-of-states mass, that of one band with both spins which would hold as many carriers as all their valleys do, is 7.45 mₑ. At the edge's own wavevector, the next band of its spin lies 0.21 eV higher. Among the states within 0.1 eV of the edge, that vertical distance is no smaller. The other spin's edge lies about 0.21 eV higher.", "Holes: 210 mₑ in the ab plane and 13.0 along c, with a harmonic mean of 34.7. Their density-of-states mass, that of one band with both spins which would hold as many carriers as all their valleys do, is 8.21 mₑ. At the edge's own wavevector, the next band of its spin lies 1.81 eV lower. Among the states within 0.1 eV of the edge, that vertical distance falls to about 1.74 eV. The other spin's edge lies about 0.92 eV lower.", "The gap of these bands, 1.55 eV, is well under HSE06's, 2.85, but HSE06 can overstate the gaps of such compounds, so either may be the nearer.", "The remaining notes are on the crystal's structure and ground state.", "The lowest calculated mixture of competing phases rests on the fitted energy of Cr, with which that metal's compounds are usually off by 0.1 eV for each of its atoms, and seldom by over 0.3. Alloys and other metal-rich compounds of Cr are left out in r²SCAN+U, and one of them might lower the mixture.", "The magnetic order is undecided, since the lowest states are too close to rank with confidence."], "on_the_method": {"known_error": "We have no test on magnets or on bands as narrow as its electrons' and holes', whose masses depend strongly on the functional and the U, and whose real carriers often hop as small polarons."}}, "run_times": {"this_property": ["r²SCAN+U single point with band energies, 5 runs (64 atoms, 150 k-points, spin-polarised): from 46 s (bands at 17 k-points) to 11 min (bands at 320 k-points) on 16 vCPUs, summing to 25 min.", "BoltzTraP2, band interpolation and Boltzmann transport (64 atoms, 4 bands, 75 irreducible k-points): 3 s on 4 vCPUs (AMD EPYC).", "Together these used 6.7 vCPU-hours."]}}